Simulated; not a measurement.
{"formula": "La8RuCu2", "space_group": "C2/m", "property": "electric field gradients and quadrupole couplings", "method": {"name": "r²SCAN", "program": "dft", "known_error": "In our tests on 74 crystals, 83 quadrupole couplings of various elements lay typically 10% from the measured ones, and within 25% four times in five, though small ones can be far off."}, "notes": ["The gradients are for atoms at rest. Vzz is the tensor's principal value of largest size. A coupling is the size of eQVzz/h, for the isotope's tabulated quadrupole moment Q (Stone, IAEA, INDC(NDS)-0833, 2021). A site's number counts its element's sites in the structure's order."], "caution": "Some of these results are doubtful; see the notes after them.", "structure": {"cell": {"a": 17.852, "b": 4.974, "c": 7.376, "beta": 92.55}, "sites": [["La", "4i", 0.0911, 0, 0.4626], ["La", "4i", 0.1516, 0, 0.982], ["La", "4i", 0.2876, 0, 0.6633], ["La", "4i", 0.4806, 0, 0.2234], ["Ru", "2a", 0, 0, 0], ["Cu", "4i", 0.3085, 0, 0.2675]], "relaxed_in": "r²SCAN", "starting_structure": "a calculated one from the Alexandria database"}, "values": {"sites": {"La1": {"Vzz_1e21_V_per_m2": -11.6, "asymmetry": 0.9, "isotope": "139La", "quadrupole_coupling_size_MHz": 57.9, "highest_NQR_line_MHz": 11.3}, "La2": {"Vzz_1e21_V_per_m2": 7.28, "asymmetry": 0.58, "isotope": "139La", "quadrupole_coupling_size_MHz": 36.3, "highest_NQR_line_MHz": 7.5}, "La3": {"Vzz_1e21_V_per_m2": 3.35, "asymmetry": 0.73, "isotope": "139La", "quadrupole_coupling_size_MHz": 16.7, "highest_NQR_line_MHz": 3.38}, "La4": {"Vzz_1e21_V_per_m2": -6.12, "asymmetry": 0.33, "isotope": "139La", "quadrupole_coupling_size_MHz": 30.5, "highest_NQR_line_MHz": 6.46}, "Ru": {"Vzz_1e21_V_per_m2": 12.0, "asymmetry": 0.98, "isotope": "101Ru", "quadrupole_coupling_size_MHz": 133, "highest_NQR_line_MHz": 35.3}, "Cu": {"Vzz_1e21_V_per_m2": 2.22, "asymmetry": 0.04, "Vzz_axis": "at 33° to its shortest bond (to La)", "isotope": "63Cu", "quadrupole_coupling_size_MHz": 11.8, "highest_NQR_line_MHz": 5.91}}}, "ground_state": {"method": "r²SCAN", "program": "dft", "energy_above_hull_meV_per_atom": 66, "magnetic_order": "none"}, "notes_on_the_results": {"notes": ["By Löwdin's projections, Cu's d orbitals hold 9.67 electrons, and dxy + dx²−y² − (dxz + dyz)/2 − dz² is 0.00, with z along the axis of Vzz. These counts move charge from anions to cations, so they compare only between sites with like neighbours, and to about 0.03 electron. A positive imbalance makes Vzz more positive, but uneven p orbitals, which aren't counted, often outweigh it.", "At La1, La2, La3, La4 and Ru, a coarser mesh of k-points may change the gradient by up to a quarter, or by 0.04 × 10²¹ V/m² where it is small.", "Where the asymmetry is near 1, Vzz's sign and axis say little."]}, "run_times": {"this_property": ["r²SCAN single point with electric field gradients, 2 runs (11 atoms): 14 s (288 k-points) and 26 s (588 k-points) on 16 vCPUs (AMD EPYC).", "r²SCAN single point (11 atoms, 288 k-points): 20 s on 16 vCPUs (AMD EPYC).", "Together these used 16 vCPU-minutes."]}}